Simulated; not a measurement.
{"formula": "LuH2", "space_group": "Fm-3m", "property": "sound speeds, the Debye temperature, and rough estimates of the thermal conductivity", "method": {"name": "Christoffel's equation for sound, starting from the crystal as relaxed in r²SCAN", "program": "dft", "run_in": "r²SCAN", "by_quantity": ["Debye temperature, longitudinal speed of sound, transverse speed of sound: r²SCAN, from the elastic constants"], "in_general": "The elastic constants, from strained cells in the ground state's own method, give the speeds and the Debye temperature. Cahill's model gives the conductivity of a glass, and Slack's formula a rough one for the crystal, with no scattering calculated and the anharmonicity guessed from Poisson's ratio. In our test on 51 measured crystals, with r²SCAN's elastic constants, Slack's was typically off by a factor of 2.6, either way. The ground state's own program gives the stresses. Our own scripts fit the elastic constants to them, and apply the published formulas."}, "values": {"longitudinal_sound_speed_of_a_polycrystal_in_km/s": 4.45, "shear_sound_speed_of_a_polycrystal_in_km/s": 2.67, "Debye_mean_of_the_sound_speeds_in_km/s": 2.93, "highest_sound_speed_in_any_direction_in_km/s": 4.74, "lowest_sound_speed_in_any_direction_in_km/s": 2.22, "acoustic_impedance_of_a_polycrystal_in_MRayl": 42.0, "Debye_temperature_from_the_elastic_constants_in_K": 400, "least_lattice_thermal_conductivity_at_300_K_by_Cahill's_model_in_W/(m_K)": 1.03, "lattice_thermal_conductivity_at_300_K_by_Slack's_formula_in_W/(m_K)": null}, "structure": {"cell": {"a": 4.993}, "sites": [["Lu", "4a", 0, 0, 0], ["H", "8c", 0.25, 0.25, 0.25]], "relaxed_in": "r²SCAN", "starting_structure": "a measured one from the Crystallography Open Database"}, "notes_on_the_results": {"notes": ["Sound, from the elastic constants by the DFT code's r²SCAN: in a polycrystal 4.45 km/s lengthwise and 2.67 in shear, from a bulk modulus of 97.4 GPa, a shear modulus of 67.4 GPa and a density of 9.45 g/cm³. Its acoustic impedance is 42.0 MRayl.", "The three waves' speeds in km/s are 4.11, 3.02 and 3.02 along a. Over all directions they range from 2.22 to 4.74.", "Debye temperature: 400 K, from a mean speed of 2.93 km/s, which is over the single crystal's directions and weights the slowest waves most.", "Cahill's model gives 1.03 W/(m K) at 300 K for the conductivity that its lattice would have as a glass, which is roughly the least that it could have.", "In r²SCAN it is a metal, whose electrons carry and scatter heat, so Slack's estimate is left out."]}, "run_times": {"this_calculation": ["r²SCAN relaxation in a fixed cell for the elastic constants, 2 runs (3 atoms, 21×21×21 k-mesh, 3 steps): 13 to 17 s each on 16 vCPUs (AMD EPYC)."]}}